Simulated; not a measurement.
{"material": "Ge/Si₀.₅₆₂₅Ge₀.₄₃₇₅ on Ge(001)", "family": "junctions of silicon, germanium and tin", "design": {"substrate": "Ge", "face": "001", "first": "Ge", "second": "Si0.5625Ge0.4375"}, "junction": "Ge/Si₀.₅₆₂₅Ge₀.₄₃₇₅ on Ge(001)", "substrate": "Ge", "face": "001", "method": "VASP. Each layer is strained to the substrate's lattice and relaxed in r²SCAN+rVV10. Its band edges are HSE06's, plus the shift that spin–orbit coupling gives the valence edge in r²SCAN. A superlattice of the two, relaxed in r²SCAN, lines them up. An alloy's conduction edge is the centre of its lowest unfolded valley. Its valence edge comes from the centre of its cell's three top levels, split again by the standard three-band formula, with its parents' calculated splitting under this strain and the cell's own strength of spin–orbit coupling.", "check_against_measurements": {"summary": "Against 19 measured junctions on (001), the barrier for holes missed by 0.10 eV on average, which passed narrowly. Most were measured by only one laboratory each, 17 have pure silicon as one side, and only three differ in tin, by up to 10%. The four barriers for electrons all join silicon to alloys with at most 35% germanium, so those in germanium-rich or tin alloys are unchecked, as are junctions of germanium with its tin alloys, the (110) face and the gaps.", "properties": {"barrier for holes": {"bar": "met", "least_change_taken_as_resolved": "0.2 eV"}, "barrier for electrons": {"bar": "missed, with only four measured junctions against the six needed, though those were 0.05 eV off on average", "least_change_taken_as_resolved": "0.2 eV"}}}, "limits": "The atoms are at rest and the interfaces abrupt. Each layer is taken as coherent and uniform, whether or not it could be grown so. This method's gaps are mostly too small, by up to about 0.3 eV in cubic III–V compounds, 0.5 in cubic II–VI ones and 0.9 in ZnO, so it can close a narrow gap that is really open. Against the centre of the top levels in cells of 256 atoms, in r²SCAN without spin–orbit coupling, an alloy's valence edge was mostly within 0.04 eV, but up to 0.12 too low in alloys of very unlike anions, whose highest, partly localised level lay up to 0.18 above it. The small cell also mixes the valleys, so the conduction edge can lie 0.3 eV above the cell's lowest level, and is then uncertain by about 0.1.", "definition": "A barrier is the step in energy that a carrier meets in passing from the first layer into the second, as the mean of the superlattice's two interfaces. For electrons it is the second layer's conduction edge less the first's, and for holes the first layer's valence edge less the second's.", "barriers_eV": {"HSE06": {"electrons": -0.395, "holes": 0.238}, "HSE06 with spin–orbit coupling": {"electrons": -0.395, "holes": 0.319}}, "alignment_as_calculated": "of type II, with electrons in the second layer and holes in the first, whose edges lie 0.32 eV apart", "first_layer": {"material": "Ge", "cell": "four atoms", "unstrained_a_by_Vegards_law_A": 5.65, "mean_strain_in_plane_percent": 0.0, "strain_along_growth_axis_percent": 0.0, "mean_tensile_stress_in_plane_GPa": -0.0, "mean_bond_lengths_A": {"Ge–Ge": 2.447}, "band_gap_eV": {"HSE06": 0.812, "HSE06 with spin–orbit coupling": 0.716}, "HSE06_valleys_above_conduction_edge_eV": {"L": [-0.0, -0.0, 0.0, 0.0], "Γ": [0.09], "Δ": [0.24, 0.24, 0.24], "X": [0.44, 0.44, 0.44]}, "r2SCAN_splitting_of_top_two_valence_bands_eV": 0.0, "structure_before_relaxing": {"cell_A": [[3.995, 0.0, 0.0], [0.0, 3.995, 0.0], [0.0, 0.0, 5.65]], "symbols": ["Ge", "Ge", "Ge", "Ge"], "positions_A": [[0.0, 0.0, 0.706], [1.998, 0.0, 2.119], [1.998, 1.998, 3.531], [0.0, 1.998, 4.944]]}, "structure_after_relaxing": {"cell_A": [[3.995, 0.0, 0.0], [0.0, 3.995, 0.0], [0.0, 0.0, 5.65]], "symbols": ["Ge", "Ge", "Ge", "Ge"], "positions_A": [[0.0, 0.0, 0.706], [1.998, 0.0, 2.119], [1.998, 1.998, 3.531], [0.0, 1.998, 4.944]]}}, "second_layer": {"material": "Si0.5625Ge0.4375", "cell": "one special quasirandom structure of 32 atoms", "unstrained_a_by_Vegards_law_A": 5.527, "mean_strain_in_plane_percent": 2.23, "strain_along_growth_axis_percent": -1.86, "mean_tensile_stress_in_plane_GPa": 3.7, "mean_bond_lengths_A": {"Ge–Ge": 2.46, "Si–Ge": 2.42, "Si–Si": 2.38}, "band_gap_eV": {"HSE06": 0.655, "HSE06 with spin–orbit coupling": 0.64}, "HSE06_valleys_above_conduction_edge_eV": {"Δ": [0.39, 0.39, 0.0], "X": [0.48, 0.5, 0.18], "L": [0.58, 0.58, 0.58, 0.58], "Γ": [1.54]}, "splitting_of_top_two_valence_bands_from_its_parents_under_this_strain_eV": 0.25, "small_cells_own_highest_level_above_the_valence_edge_eV": -0.009, "structure_before_relaxing": {"cell_A": [[7.99, 0.0, 0.0], [0.0, 7.99, 0.0], [0.0, 0.0, 10.828]], "symbols": ["Si", "Si", "Ge", "Si", "Si", "Si", "Ge", "Si", "Ge", "Si", "Si", "Si", "Ge", "Ge", "Si", "Ge", "Si", "Si", "Si", "Si", "Si", "Ge", "Si", "Ge", "Ge", "Ge", "Si", "Ge", "Ge", "Ge", "Si", "Ge"], "positions_A": [[0.0, 0.0, 0.677], [1.998, 0.0, 2.03], [1.998, 1.998, 3.384], [0.0, 1.998, 4.737], [0.0, 0.0, 6.091], [1.998, 0.0, 7.444], [1.998, 1.998, 8.797], [0.0, 1.998, 10.151], [0.0, 3.995, 0.677], [1.998, 3.995, 2.03], [1.998, 5.993, 3.384], [0.0, 5.993, 4.737], [0.0, 3.995, 6.091], [1.998, 3.995, 7.444], [1.998, 5.993, 8.797], [0.0, 5.993, 10.151], [3.995, 0.0, 0.677], [5.993, 0.0, 2.03], [5.993, 1.998, 3.384], [3.995, 1.998, 4.737], [3.995, 0.0, 6.091], [5.993, 0.0, 7.444], [5.993, 1.998, 8.797], [3.995, 1.998, 10.151], [3.995, 3.995, 0.677], [5.993, 3.995, 2.03], [5.993, 5.993, 3.384], [3.995, 5.993, 4.737], [3.995, 3.995, 6.091], [5.993, 3.995, 7.444], [5.993, 5.993, 8.797], [3.995, 5.993, 10.151]]}, "structure_after_relaxing": {"cell_A": [[7.99, 0.0, 0.0], [0.0, 7.99, 0.0], [0.0, 0.0, 10.849]], "symbols": ["Si", "Si", "Ge", "Si", "Si", "Si", "Ge", "Si", "Ge", "Si", "Si", "Si", "Ge", "Ge", "Si", "Ge", "Si", "Si", "Si", "Si", "Si", "Ge", "Si", "Ge", "Ge", "Ge", "Si", "Ge", "Ge", "Ge", "Si", "Ge"], "positions_A": [[-0.007, 0.021, 0.703], [1.99, -0.018, 2.013], [1.998, 1.982, 3.39], [-0.017, 1.96, 4.741], [0.022, -0.006, 6.075], [1.991, -0.017, 7.414], [1.967, 1.953, 8.815], [-0.018, 1.96, 10.189], [0.023, 3.972, 0.678], [1.989, 4.013, 2.064], [1.968, 6.008, 3.361], [0.002, 6.031, 4.712], [-0.009, 4.003, 6.048], [1.989, 4.015, 7.467], [1.997, 6.037, 8.786], [0.003, 6.031, 10.158], [4.001, -0.007, 0.729], [5.999, 0.002, 2.041], [5.993, 1.951, 3.419], [4.013, 1.959, 4.743], [3.974, 0.021, 6.102], [6.001, 0.003, 7.442], [6.022, 1.981, 8.843], [4.015, 1.961, 10.191], [3.973, 4.005, 0.707], [6.002, 3.992, 2.097], [6.021, 6.037, 3.391], [3.992, 6.03, 4.714], [4.004, 3.971, 6.078], [6.002, 3.991, 7.499], [5.993, 6.008, 8.814], [3.992, 6.033, 10.158]]}}, "superlattice_before_relaxing": {"cell_A": [[7.99, 0.0, 0.0], [0.0, 7.99, 0.0], [0.0, 0.0, 33.223]], "symbols": ["Ge", "Ge", "Ge", "Ge", "Ge", "Ge", "Ge", "Ge", "Ge", "Ge", "Ge", "Ge", "Ge", "Ge", "Ge", "Ge", "Ge", "Ge", "Ge", "Ge", "Ge", "Ge", "Ge", "Ge", "Ge", "Ge", "Ge", "Ge", "Ge", "Ge", "Ge", "Ge", "Ge", "Ge", "Ge", "Ge", "Ge", "Ge", "Ge", "Ge", "Ge", "Ge", "Ge", "Ge", "Ge", "Ge", "Ge", "Ge", "Si", "Si", "Ge", "Si", "Si", "Si", "Ge", "Si", "Ge", "Si", "Si", "Si", "Ge", "Ge", "Si", "Ge", "Si", "Si", "Si", "Si", "Si", "Ge", "Si", "Ge", "Ge", "Ge", "Si", "Ge", "Ge", "Ge", "Si", "Ge", "Si", "Si", "Ge", "Si", "Ge", "Si", "Si", "Si", "Si", "Si", "Si", "Si", "Ge", "Ge", "Si", "Ge"], "positions_A": [[7.99, 7.99, 0.706], [1.998, 7.99, 2.119], [1.998, 1.998, 3.531], [7.99, 1.998, 4.944], [7.99, 7.99, 6.356], [1.998, 7.99, 7.769], [1.998, 1.998, 9.181], [7.99, 1.998, 10.594], [7.99, 7.99, 12.006], [1.998, 7.99, 13.419], [1.998, 1.998, 14.831], [7.99, 1.998, 16.244], [7.99, 3.995, 0.706], [1.998, 3.995, 2.119], [1.998, 5.993, 3.531], [7.99, 5.993, 4.944], [7.99, 3.995, 6.356], [1.998, 3.995, 7.769], [1.998, 5.993, 9.181], [7.99, 5.993, 10.594], [7.99, 3.995, 12.006], [1.998, 3.995, 13.419], [1.998, 5.993, 14.831], [7.99, 5.993, 16.244], [3.995, 7.99, 0.706], [5.993, 7.99, 2.119], [5.993, 1.998, 3.531], [3.995, 1.998, 4.944], [3.995, 7.99, 6.356], [5.993, 7.99, 7.769], [5.993, 1.998, 9.181], [3.995, 1.998, 10.594], [3.995, 7.99, 12.006], [5.993, 7.99, 13.419], [5.993, 1.998, 14.831], [3.995, 1.998, 16.244], [3.995, 3.995, 0.706], [5.993, 3.995, 2.119], [5.993, 5.993, 3.531], [3.995, 5.993, 4.944], [3.995, 3.995, 6.356], [5.993, 3.995, 7.769], [5.993, 5.993, 9.181], [3.995, 5.993, 10.594], [3.995, 3.995, 12.006], [5.993, 3.995, 13.419], [5.993, 5.993, 14.831], [3.995, 5.993, 16.244], [7.983, 0.021, 17.653], [1.99, 7.973, 18.963], [1.998, 1.982, 20.34], [7.973, 1.96, 21.691], [0.022, 7.984, 23.025], [1.991, 7.973, 24.364], [1.967, 1.953, 25.765], [7.972, 1.96, 27.139], [0.023, 3.972, 17.628], [1.989, 4.013, 19.014], [1.968, 6.008, 20.311], [0.002, 6.031, 21.662], [7.981, 4.003, 22.998], [1.989, 4.015, 24.417], [1.997, 6.037, 25.736], [0.003, 6.031, 27.108], [4.001, 7.983, 17.679], [5.999, 0.002, 18.991], [5.993, 1.951, 20.369], [4.013, 1.959, 21.693], [3.974, 0.021, 23.052], [6.001, 0.003, 24.392], [6.022, 1.981, 25.793], [4.015, 1.961, 27.141], [3.973, 4.005, 17.657], [6.002, 3.992, 19.047], [6.021, 6.037, 20.341], [3.992, 6.03, 21.664], [4.004, 3.971, 23.028], [6.002, 3.991, 24.449], [5.993, 6.008, 25.764], [3.992, 6.033, 27.108], [7.983, 0.021, 28.502], [1.99, 7.973, 29.812], [1.998, 1.982, 31.189], [7.973, 1.96, 32.54], [0.023, 3.972, 28.477], [1.989, 4.013, 29.863], [1.968, 6.008, 31.16], [0.002, 6.031, 32.511], [4.001, 7.983, 28.528], [5.999, 0.002, 29.84], [5.993, 1.951, 31.218], [4.013, 1.959, 32.542], [3.973, 4.005, 28.506], [6.002, 3.992, 29.896], [6.021, 6.037, 31.189], [3.992, 6.03, 32.512]]}, "superlattice_after_relaxing": {"cell_A": [[7.99, 0.0, 0.0], [0.0, 7.99, 0.0], [0.0, 0.0, 33.223]], "symbols": ["Ge", "Ge", "Ge", "Ge", "Ge", "Ge", "Ge", "Ge", "Ge", "Ge", "Ge", "Ge", "Ge", "Ge", "Ge", "Ge", "Ge", "Ge", "Ge", "Ge", "Ge", "Ge", "Ge", "Ge", "Ge", "Ge", "Ge", "Ge", "Ge", "Ge", "Ge", "Ge", "Ge", "Ge", "Ge", "Ge", "Ge", "Ge", "Ge", "Ge", "Ge", "Ge", "Ge", "Ge", "Ge", "Ge", "Ge", "Ge", "Si", "Si", "Ge", "Si", "Si", "Si", "Ge", "Si", "Ge", "Si", "Si", "Si", "Ge", "Ge", "Si", "Ge", "Si", "Si", "Si", "Si", "Si", "Ge", "Si", "Ge", "Ge", "Ge", "Si", "Ge", "Ge", "Ge", "Si", "Ge", "Si", "Si", "Ge", "Si", "Ge", "Si", "Si", "Si", "Si", "Si", "Si", "Si", "Ge", "Ge", "Si", "Ge"], "positions_A": [[7.992, 7.988, 0.677], [1.992, 7.996, 2.107], [1.991, 2.002, 3.518], [7.989, 2.0, 4.937], [7.991, 7.989, 6.348], [1.998, 7.99, 7.766], [1.997, 1.999, 9.181], [7.99, 2.001, 10.598], [7.988, 7.991, 12.009], [1.999, 7.989, 13.416], [2.001, 1.983, 14.844], [7.995, 1.965, 16.261], [7.985, 4.0, 0.658], [1.993, 3.991, 2.087], [1.997, 5.989, 3.508], [7.992, 5.991, 4.93], [7.99, 3.997, 6.35], [1.998, 3.995, 7.764], [1.998, 5.991, 9.183], [7.989, 5.989, 10.599], [7.991, 3.994, 12.024], [1.999, 3.995, 13.445], [1.998, 6.006, 14.848], [7.988, 6.022, 16.264], [3.993, 8.013, 0.7], [5.998, 7.988, 2.104], [5.998, 2.0, 3.514], [3.996, 2.0, 4.927], [3.994, 7.991, 6.345], [5.992, 7.989, 7.765], [5.992, 2.0, 9.18], [3.995, 2.0, 10.598], [3.997, 7.99, 12.006], [5.991, 7.992, 13.424], [5.989, 1.989, 14.854], [3.99, 1.967, 16.275], [4.0, 3.975, 0.679], [5.998, 3.998, 2.096], [5.993, 5.992, 3.517], [3.993, 5.991, 4.929], [3.995, 3.995, 6.346], [5.992, 3.996, 7.763], [5.992, 5.99, 9.181], [3.996, 5.989, 10.599], [3.994, 3.994, 12.022], [5.991, 3.992, 13.442], [5.993, 6.0, 14.845], [3.998, 6.023, 16.265], [7.987, 0.0, 17.654], [1.994, 7.966, 18.96], [1.998, 1.979, 20.338], [7.974, 1.957, 21.691], [0.022, 7.983, 23.025], [1.991, 7.972, 24.363], [1.967, 1.949, 25.767], [7.972, 1.956, 27.142], [0.022, 3.991, 17.648], [1.993, 4.016, 19.022], [1.973, 6.009, 20.318], [0.001, 6.033, 21.659], [7.98, 4.002, 22.996], [1.988, 4.014, 24.42], [1.997, 6.04, 25.737], [0.004, 6.036, 27.11], [3.998, 7.985, 17.663], [5.997, 0.003, 18.982], [5.994, 1.946, 20.371], [4.013, 1.955, 21.694], [3.975, 0.021, 23.055], [6.001, 0.004, 24.394], [6.023, 1.978, 25.798], [4.015, 1.959, 27.145], [3.974, 4.0, 17.659], [5.998, 3.988, 19.056], [6.017, 6.039, 20.339], [3.994, 6.031, 21.67], [4.005, 3.969, 23.03], [6.003, 3.99, 24.454], [5.994, 6.011, 25.767], [3.991, 6.038, 27.112], [7.983, 0.022, 28.512], [1.989, 7.975, 29.824], [1.997, 1.991, 31.196], [7.968, 1.989, 32.541], [0.025, 3.973, 28.471], [1.987, 4.014, 29.86], [1.964, 6.002, 31.163], [0.005, 6.003, 32.519], [4.001, 7.984, 28.54], [6.001, 0.002, 29.855], [5.994, 1.966, 31.217], [4.018, 1.99, 32.541], [3.971, 4.008, 28.503], [6.003, 3.995, 29.885], [6.025, 6.026, 31.196], [3.989, 6.004, 32.508]]}, "run_times": ["r²SCAN+rVV10 relaxation of a strained layer in VASP, 2 runs (4 to 32 atoms): 76 to 1,375 s each on 16 vCPUs (AMD EPYC, Intel Xeon).", "r²SCAN and HSE06 levels of a strained layer in VASP, 2 runs (4 to 32 atoms): 237 to 1,214 s each on 16 vCPUs (Intel Xeon).", "r²SCAN levels of a strained layer, without and with spin–orbit coupling, in VASP, 2 runs (4 to 32 atoms): 44 to 579 s each on 16 vCPUs (AMD EPYC).", "r²SCAN relaxation of the superlattice in VASP (96 atoms): 845 s on 60 vCPUs (Intel Xeon)."]}